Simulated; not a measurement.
{"formula": "CoCr2O4", "space_group": "Fd-3m", "property": "the electronic and static permittivities, Born charges and optical vibrations at Γ", "method": {"name": "the dielectric response, starting from the crystal as relaxed in HSE06+D3", "program": "our DFT code", "run_in": "HSE06+D3", "as_run": ["Our DFT code calculated the response to a field and the vibrations at Γ by perturbation theory in HSE06+D3, for the relaxed crystal, in its magnetic order. The force constants come from a coarser k-mesh than usual, on which soft polar vibrations come out too soft."], "by_quantity": ["birefringence: HSE06+D3, of the electrons alone, at long wavelengths; in size", "refractive index: HSE06+D3, of the electrons alone, at long wavelengths"], "in_general": "Perturbation theory gives the electronic permittivity and, except in most magnets, the Born charges. Where it can't take the ground state's functional, another stands in. Harmonic vibrations give the ions' part. Against measurements, r²SCAN's electronic permittivity was typically 5% off (HSE06's 2%), at worst 31% high or 66% low, and the top frequency 3%. Across 120 crystals, r²SCAN's static permittivity was typically 4% off below 20, and 21% above. Our DFT code gives the electrons' response and force constants. A repeat uses VASP. Our own scripts take slopes where runs give only forces or Berry phases, impose symmetry and sum rules, find the modes, and apply Gonze and Lee's formulas."}, "notes": ["Our DFT code calculated the response to a field and the vibrations at Γ by perturbation theory in HSE06+D3, for the relaxed crystal, in its magnetic order. The force constants come from a coarser k-mesh than usual, on which soft polar vibrations come out too soft."], "caution": "Some of these results are doubtful; see the notes after them.", "structure": {"origin_choice": 2, "cell": {"a": 8.278}, "sites": [["Co", "8a", 0.125, 0.125, 0.125], ["Cr", "16d", 0.5, 0.5, 0.5], ["O", "32e", 0.2619, 0.2619, 0.2619]], "relaxed_in": "HSE06+D3", "starting_structure": "a measured one from the Crystallography Open Database"}, "values": {"electronic_permittivity": 4.72, "static_permittivity": 9.7, "refractive_index": 2.173, "birefringence": 0, "lowest_optical_vibration_at_Γ_in_cm⁻¹": 204, "highest_vibration_at_Γ_without_the_longitudinal_shift_in_cm⁻¹": 716, "highest_vibration_at_Γ_with_the_longitudinal_shift_in_cm⁻¹": 731}, "notes_on_the_results": {"notes": ["Electronic permittivity ε∞, with the ions held: 4.72. Well below the gap and above the vibrations, the mean gives a refractive index of 2.173.", "Born charges in e, as means over directions: Co +2.33, Cr +3.17 (principal values +2.68, +2.68 and +4.15), O −2.17.", "Static permittivity, with the ions free and the cell held: 9.65. Of the 4.93 that the ions add to the mean, 3.34 comes from the vibration at 491 cm⁻¹ (kinetic energy 67% O and 33% Cr), 0.74 from that at 615 cm⁻¹ (80% O and 19% Cr) and 0.56 from that at 217 cm⁻¹ (59% Co, 27% Cr and 13% O). The polar vibrations' mean frequency, weighted by what each adds and taken over inverse squares, is 409 cm⁻¹.", "Optical vibrations at Γ, without the longitudinal shift, in cm⁻¹: 204 (×3), 209 (×3), 217* (×3), 336 (×2), 408* (×3), 443 (×3), 466 (×3), 470 (×2), 491* (×3), 507 (×2), 516, 531 (×3), 615* (×3), 627 (×3), 675, 716. Those marked * are infrared-active. The lowest one's kinetic energy is 94% Co, and the highest one's 100% O. With the field that a long polar wave brings, the highest frequency in any direction is 731 cm⁻¹, and that vibration's kinetic energy is 72% O and 25% Cr."], "on_the_method": {"caveats": ["D3's coefficients change steeply with this crystal's size, which may have given it a false cell, energy, modulus or magnetic order."]}}, "run_times": {"this_calculation": ["Our DFT code, HSE06+D3 DFPT Γ-point phonons with their ground state (14 atoms, 3×3×3 k-mesh, spin-polarised): 8.3 min on 16 vCPUs (AMD EPYC).", "Our DFT code, HSE06 single point (14 atoms, 3×3×3 k-mesh, spin-polarised): 14 s on 16 vCPUs (AMD EPYC).", "Our DFT code, HSE06 DFPT permittivity and Born charges with their ground state (14 atoms, 3×3×3 k-mesh, spin-polarised): 56 s on 16 vCPUs (AMD EPYC).", "Together these used 2.5 vCPU-hours."]}}